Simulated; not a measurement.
{"formula": "Y5IrPd2", "space_group": "Pbam", "property": "relaxed structure and formation energy", "method": {"name": "r²SCAN", "program": "dft", "known_error": "On alloys and other crystals with few anions or none in our tests, it missed measured formation enthalpies by 0.05 eV per atom and volumes by 1.5% on average. Its competing phases and elements may have used any of our builds. Put on one zero, their energies agreed within 0.13 meV per atom in nine of ten, but about one magnetic run in fifty ended in another state."}, "notes": ["A learned potential took the relaxation's first steps, and DFT finished it. No distortion of lower symmetry was looked for, except any that an order of spins or orbitals brings, so the crystal may be unstable against one.", "The values with spin–orbit coupling rest on a further run, with no atom moved. All the others leave it out.", "The hull is built from a list of measured and predicted phases of these elements, in the same method. Most of those were relaxed by a learned potential and then loosely by DFT, which in a few left the potential's cell as it was.", "In our tests the cohesive energies of 22 transition metals missed by 0.4 eV per atom on average, and a compound carries its elements' errors in proportion.", "The states at the Fermi level are averaged over about 0.1 eV.", "A label such as Y1 counts that element's sites, in the structure's order.", "The formation energy is relative to hcp Y (ferromagnetic in r²SCAN, unlike the real metal; the moments lower that metal by about 40 meV per Y atom), fcc Ir and fcc Pd (ferromagnetic in r²SCAN, unlike the real metal; the moments lower that metal by about 10 meV per Pd atom).", "Our list of phases has no other structure of this formula, so none was compared."], "structure": {"cell": {"a": 7.799, "b": 11.981, "c": 4.284}, "sites": [["Y", "2a", 0, 0, 0], ["Y", "4g", 0.1615, 0.2992, 0], ["Y", "4h", 0.1773, 0.5881, 0.5], ["Ir", "2c", 0, 0.5, 0], ["Pd", "4h", 0.0458, 0.8301, 0.5]], "relaxed_in": "r²SCAN", "before_relaxation": {"source": "a calculated one from the Alexandria database", "space_group": "Pbam", "cell": {"a": 7.699, "b": 12.016, "c": 4.364}, "sites": [["Y", "2a", 0, 0, 0], ["Y", "4g", 0.1592, 0.2964, 0], ["Y", "4h", 0.178, 0.5877, 0.5], ["Ir", "2c", 0, 0.5, 0], ["Pd", "4h", 0.0494, 0.8306, 0.5]]}}, "values": {"formation_energy_eV_per_atom": -0.725, "energy_above_hull_meV_per_atom": 38, "cohesive_energy_eV_per_atom": 5.22, "band_gap_eV": 0.0, "states_at_fermi_level_per_eV_per_atom": 0.74, "unenhanced_sommerfeld_coefficient_mJ_per_K2_per_mol_of_atoms": 1.74, "density_g_per_cm3": 7.05, "volume_Å3_per_atom": 25.02, "magnetic_order": "none", "formation_energy_with_spin_orbit_eV_per_atom": -0.718, "band_gap_with_spin_orbit_eV": 0.0, "states_at_fermi_level_with_spin_orbit_per_eV_per_atom": 0.75, "dimensions_of_bonding": 3, "is_polar": false, "nearest_neighbours_Å": {"Y–Ir": 2.72, "Y–Pd": 2.98}, "neighbours": {"Y1": "4 Pd at 2.98 Å and 6 Y (4 at 3.47 and 2 at 3.57 Å)", "Y2": "1 Ir at 2.72 Å, 4 Pd (2 at 3.10 and 2 at 3.15 Å) and 5 Y (2 at 3.54, 1 at 3.57 and 2 at 3.66 Å)", "Y3": "2 Ir at 2.76 Å (102° apart), 3 Pd (1 at 3.04, 1 at 3.08 and 1 at 3.77 Å) and 7 Y at 3.47 to 3.66 Å", "Ir": "6 Y (2 at 2.72 and 4 at 2.76 Å) [octahedron, angles 78 to 102°]", "Pd": "9 Y (8 at 2.98 to 3.15 and 1 at 3.77 Å)"}, "lowest_mixture_of_other_formulas": [{"formula": "Y5Ir2", "space_group": "C2/c", "share_of_atoms": 0.438, "formation_energy_eV_per_atom": -0.685, "structure_is_from": "the Materials Project"}, {"formula": "YPd", "space_group": "Cmcm", "share_of_atoms": 0.438, "formation_energy_eV_per_atom": -0.921, "structure_is_from": "the Materials Project"}, {"formula": "Y3Pd", "space_group": "Pnma", "share_of_atoms": 0.125, "formation_energy_eV_per_atom": -0.481, "structure_is_from": "the Materials Project"}], "energy_above_that_mixture_meV_per_atom": 38}, "notes_on_the_results": {"notes": ["No lower state came from starting with parallel or opposed spins."]}, "run_times": {"relaxation_and_ground_state": ["The learned potential PET-MAD, first guess at the structure, which DFT may not use (16 atoms): 13 s on 4 vCPUs (AMD EPYC).", "r²SCAN single point, 2 runs (16 atoms): 25 s (96 k-points, light settings) and 29 s (30 k-points, spin-polarised) on 4 vCPUs (AMD EPYC).", "r²SCAN single point, 10 runs: from 11 s (16 atoms, 240 k-points) to 29 s (32 atoms, 48 k-points, spin-polarised, light settings) on 16 vCPUs (AMD EPYC), summing to 2.8 min.", "r²SCAN relaxation (16 atoms, 120 k-points, 7 steps): 61 s on 16 vCPUs (Intel Xeon).", "r²SCAN single point with band energies (16 atoms, 112 k-points, bands at 126 k-points): 25 s on 16 vCPUs (AMD EPYC).", "r²SCAN single point with density of states (16 atoms, 48 k-points, 384-point k-mesh for the density of states): 17 s on 16 vCPUs (AMD EPYC).", "r²SCAN+SOC single point with density of states (16 atoms, 48 k-points, 384-point k-mesh for the density of states): 60 s on 16 vCPUs (AMD EPYC).", "Together these used 92 vCPU-minutes."]}}